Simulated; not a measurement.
{"formula": "Cu2ZnSnSe4", "space_group": "I-42m", "property": "relaxed structure and ground state", "method": {"name": "LAK", "program": "VASP 6.6.1", "in_general": "The crystal is relaxed with density functional theory in VASP, a plane-wave PAW code, using LAK, a meta-GGA functional, with spin. DFT starts from a learned potential's guess (PET-MAD or PET-OMat) where that lies near the starting structure, and from the starting structure too where the guess goes far. A few collinear magnetic orders are tried wherever a moment survives, and the relaxation keeps the starting symmetry unless such an order lowers it. All this is at 0 K, for perfectly ordered crystals, without zero-point energy, spin–orbit coupling, a Hubbard U or long-range dispersion forces. VASP gives the energies, forces and stresses, and our own optimiser moves the atoms and the cell, with the stress corrected for the finite cutoff."}, "values": {"volume_Å3_per_atom": 24.4, "density_g_per_cm3": 5.33, "formation_energy_eV_per_atom": -0.498, "band_gap_eV": 0.0, "magnetic_order": "none"}, "structure": {"cell": {"a": 5.788, "c": 11.657}, "sites": [["Cu", "4d", 0, 0.5, 0.25], ["Zn", "2a", 0, 0, 0], ["Sn", "2b", 0, 0, 0.5], ["Se", "8i", 0.2423, 0.2423, 0.1327]], "relaxed_in": "LAK", "starting_structure": "a calculated one from the Materials Project", "before_relaxation": {"space_group": "I-42m", "cell": {"a": 5.758, "c": 11.521}, "sites": [["Cu", "4d", 0, 0.5, 0.25], ["Zn", "2a", 0, 0, 0], ["Sn", "2b", 0, 0, 0.5], ["Se", "8i", 0.2409, 0.2409, 0.1352]]}}, "notes_on_the_results": {"notes": ["Relaxed Cu₂ZnSnSe₄: space group I-42m, 8 atoms in the primitive cell, 24.40 Å³ per atom, 5.33 g/cm³", "Neighbours: Cu has 4 Se at 2.46 Å [CuSe₄ tetrahedron]. Zn has 4 Se at 2.51 Å [ZnSe₄ tetrahedron, angles 104 to 112°]. Sn has 4 Se at 2.62 Å [SnSe₄ tetrahedron]. Se has 2 Cu at 2.46 Å, 1 Zn at 2.51 Å and 1 Sn at 2.62 Å.", "Formation energy: −0.498 eV per atom, from fcc Cu (space group Fm-3m), hcp Zn (space group P6_3/mmc), grey Sn (space group Fd-3m) and trigonal Se (space group P3_121).", "Magnetism: no moments. No lower state came from starting with parallel spins.", "Band gap (LAK): none, or under 0.05 eV, as the valence and conduction bands touch or nearly do. They are at most 0.02 eV apart, and the search goes no further. The density of states at the Fermi level, averaged over about 0.1 eV, is under 0.02 per eV per atom."], "on_the_method": {"caveats": ["This is the stannite ordering. Neutron studies find the kesterite ordering, with Cu and Zn partly mixed."]}}, "run_times": {"this_calculation": ["VASP, LAK single point, 4 runs (8 atoms): from 1.9 min (147 k-points, light settings) to 4.9 min (147 k-points, spin-polarised, light settings) on 4 vCPUs (AMD EPYC), summing to 14 min.", "The learned potential PET-OMat, finite-difference Hessian to precondition DFT's relaxation, 2 runs (8 atoms): 9 to 13 s each on 4 vCPUs (AMD EPYC).", "VASP, LAK relaxation (8 atoms, 75 k-points, 4 steps): 7.2 min on 4 vCPUs (AMD EPYC).", "VASP, LAK relaxation (8 atoms, 5×5×5 k-mesh, 3 steps): 3.2 min on 16 vCPUs (Intel Xeon).", "VASP, LAK single point with band energies (8 atoms, 245 k-points, bands at 256 k-points): 9.7 min on 16 vCPUs (Intel Xeon).", "Together these used 4.9 vCPU-hours."]}}